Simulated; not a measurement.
{"formula": "CaAl4S7", "space_group": "Pmn2_1", "property": "point defect", "of": {"defect": "Ca on Al's site", "site": ["Al", "4b", 0.2493, 0.8352, 0.7341]}, "method": {"name": "r²SCAN supercell at one k-point, searched from several starting structures in PBEsol, corrected for its size, and set against HSE06's band edges", "program": "VASP 6.6.1, with our DFT code for the band edges and the permittivity, and pydefect 0.10.1 for the correction"}, "notes": ["The remaining notes are on the crystal's structure and ground state.", "The gap in r²SCAN is typically 20 to 30% too narrow, by our tests."], "caution": "Some of these results are doubtful; see the notes after them.", "values": {"stable_charges": null, "transition_levels": null, "formation_energy_with_fermi_level_at_valence_band_top_eV": null, "formation_energy_with_fermi_level_in_mid_gap_eV": null}, "structure": {"cell": {"a": 15.119, "b": 6.263, "c": 6.065}, "sites": [["Ca", "2a", 0, 0.0793, 0], ["Al", "4b", 0.1203, 0.6522, 0.2228], ["Al", "4b", 0.2493, 0.8352, 0.7341], ["S", "2a", 0, 0.812, 0.3603], ["S", "4b", 0.1184, 0.7286, 0.8612], ["S", "4b", 0.1191, 0.3064, 0.3114], ["S", "4b", 0.2448, 0.8176, 0.3543]], "relaxed_in": "r²SCAN", "starting_structure": "a guess, made by putting other elements into another crystal's structure, and relaxing or resizing it with learned potentials"}, "ground_state": {"method": "r²SCAN", "program": "our DFT code", "energy_above_hull_meV_per_atom": 53, "magnetic_order": "none"}, "notes_on_the_results": {"notes": ["Charges from +3 to −1 were calculated, in a supercell of 96 atoms whose images lie 12.5 Å apart. There, at one mean-value k-point, away from Γ, VASP relaxed 17 defect structures with PBEsol, and then, with r²SCAN, the best at each charge that the defect held. A relaxation stops, often at its first step in the second functional, once it is predicted to gain under 4 meV more in the first or 8 meV in the second, and that gain is counted. One that runs out of steps may have up to 50 meV left. The size correction (after Kumagai and Oba) uses a static permittivity of 6.9 to 8.2 by axis. Of two sites it is on the one that is lowest at a charge of −1, by 0.16 eV in PBEsol. Its other charges were started only there, and on another site its levels may differ.", "The band edges are HSE06's, by our DFT code, 4.5 eV apart. Aligned by the mean electrostatic potential, HSE06's valence-band top lies 0.45 eV below r²SCAN's, and its conduction-band bottom 0.16 eV above r²SCAN's, whose gap is 3.92 eV with the supercell's settings. Unless it is said below, a deep level stays put while those edges move, so its depth changes by that edge's shift.", "The defect's levels aren't settled, since at a charge of +3 the whole cell rearranged. Started from the same rearrangement, the perfect supercell gains nothing that matters in PBEsol, so the rearrangement is the defect's own, and reaches too far for this cell.", "The study goes on without counting those runs of the defect, so none of the numbers below is settled. As the Fermi level rises through the gap, the defect's charge goes from +3 to +2, then +1, then −1. (+3/+2) lies 0.07 eV above the valence-band top and 4.45 eV below the conduction-band bottom. (+2/+1) lies 0.43 eV above the valence-band top and 4.09 eV below the conduction-band bottom. (+1/−1) lies 1.26 eV above the valence-band top and 3.26 eV below the conduction-band bottom. It takes more than one electron at once (negative U), and there the charge 0 lies 0.17 eV higher. A missing state could only deepen the acceptor level.", "At a charge of −1, it has 4 S at 2.61 to 2.72 Å, where Al had 4 S at 2.23 to 2.31 Å, and lies 0.3 Å off the site. At a charge of +1, it has 6 S at 2.75 to 3.10 Å and 1 Al at 3.31 Å, where Al had 4 S at 2.23 to 2.31 Å (of which 1 S is now 3.69 Å away), and lies 1.8 Å off the site, and 2 S atoms have moved 1.3 to 1.4 Å off their sites, and two S have formed a bond of 2.11 Å. At a charge of +2, with one unpaired electron and 60% of the atoms' spin on one S, it has 6 S at 2.85 to 2.97 Å and 1 Al at 3.27 Å, where Al had 4 S at 2.23 to 2.31 Å (of which 1 S is now 3.89 Å away), and lies 2.1 Å off the site, and 2 S atoms have moved 1.3 to 1.5 Å off their sites, and two S have formed a bond of 2.11 Å. At a charge of +3, it has 6 S at 2.72 to 2.99 Å, where Al had 4 S at 2.23 to 2.31 Å, and lies 1.7 Å off the site, and 2 S atoms have moved 1.5 to 1.6 Å off their sites, and two S have formed a bond of 2.13 Å.", "Formation energy, not settled: 1.64 eV with the Fermi level in mid-gap (0.89 eV at the valence-band top and −0.62 eV at the conduction-band bottom), under the conditions of growth that favour the defect most, with chemical potentials, counted from the elements at 0 K, of −5.25 eV for Ca and −3.11 eV for Al, in equilibrium with elemental S, solid Al₂S₃ from the Materials Project and solid CaAl₂S₄ from the Materials Project. Under the conditions that favour it least, it costs 1.04 eV more. Where the energy is below zero, the defect would form until it had moved the Fermi level. These energies put the crystal 53 meV per atom above its competing phases of other formulas, so it is taken as level with them, which narrows the chemical potentials' range or fixes them.", "At a charge of 0 the defect can capture an electron from the conduction-band bottom, which frees 3.43 eV. Its luminescence isn't settled, since its levels aren't, so these numbers are only for information. The atoms then rearrange, by 16.7 amu^½ Å in mass-weighted distance, and give 1.55 eV to phonons, so the emission peaks at 1.88 eV. Of that relaxation, 0.21 eV is the correction for the cell's size, mostly for the ions' polarisation beyond it. The motion and its forces are only those within the cell. An atom moves by 1.5 Å or more, so that distance is too long if a like site lies nearer. By the forces that set off that motion, the phonons' mean energy is 30 meV, and so the Huang–Rhys factor is 51. That makes the band 0.51 eV wide at half its height in the cold, and 0.70 eV at 300 K. The two states' parabolas cross 0.57 eV up, which is the classical barrier to capture without light. Any error in HSE06's gap passes into these energies. This capture is at the level (0/−1), 1.09 eV above the valence-band top and 3.43 eV below the conduction-band bottom. That isn't among the levels above, since the state at a charge of 0 misses being stable by 0.17 eV where it comes nearest. In that state, with one unpaired electron and 85% of the atoms' spin on two S, it has 5 S at 2.72 to 2.98 Å and 1 Al at 3.26 Å, where Al had 4 S at 2.23 to 2.31 Å (of which 1 S is now 4.24 Å away), and lies 1.8 Å off the site, and 2 S atoms have moved 1.0 Å off their sites.", "At a charge of +3 at least one starting structure didn't settle, or rearranged the whole cell, and is left out. That near the valence-band top, and at so high a charge, (+3/+2) may not lie in the gap at all, given the error of the correction for the cell's size.", "These further numbers aren't settled. Another state at a charge of +3 isn't counted, since the whole cell rearranged. If it is counted, then by r²SCAN's own states, at +3, +2, +1, 0 and −1, (+3/+1) lies 0.74 eV above the valence-band top.", "At a charge of +2 it has moved so far that it is really an interstitial beside a vacancy. This Ca has no valence electron left to give once the defect's charge is −1, so at +1 and +3 the further holes are on the host's atoms. Only the nearest neighbours are listed, so longer bonds may be left out."], "on_the_method": {"known_error": "This sort of defect wasn't checked systematically, but donors' levels deeper than 0.1 eV were 0.4 eV from measured ones on average, and anion vacancies' 0.6 eV; formation energies were 0.5 eV off for Schottky and Frenkel pairs, nearly all in halides, and a like calculation of neutral oxygen vacancies was 0.8 eV off."}}, "run_times": {"this_property": ["Our DFT code, r²SCAN single point (24 atoms, 18 k-points): 22 s on 4 vCPUs (AMD EPYC).", "Our DFT code, HSE06 single point with band energies (24 atoms, 12 k-points, bands at 5 k-points): 2.7 min on 16 vCPUs (AMD EPYC).", "Our DFT code, r²SCAN single point with band energies (24 atoms, 36 k-points, bands at 4 k-points): 35 s on 4 vCPUs (AMD EPYC).", "Our DFT code, r²SCAN DFPT Γ-point phonons, permittivity and Born charges with their ground state (24 atoms, 18 k-points, further k-points of its own for the field's response): 76 s on 16 vCPUs (AMD EPYC).", "pydefect, finite-size charge corrections, 22 runs: 2 to 3 s each on 4 vCPUs (AMD EPYC), summing to 51 s.", "Its runs, timed or not, include those on the perfect crystal, and any on an element, but not those behind its hull of competing phases."]}}